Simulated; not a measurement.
{"formula": "BaIrO5", "space_group": "P-1", "property": "electronic permittivity and Born charges", "method": {"name": "HSE06 perturbation theory, with the ions held, on the structure from r²SCAN, in its magnetic order", "program": "dft", "known_error": "In our tests of HSE06 on 15 magnetic insulators, beside four in which it gave no value or didn't finish, the electronic permittivity was typically 6% from the measured one, and no crystal's mean error was much over 10%, except in two compounds of Eu, whose values were 20 and 51% too high, but no tested crystal had a moment on a 4d or 5d metal."}, "notes": ["The indices and the reflectance, at normal incidence, hold well below the gap and above the vibrations, and the polarisability is by Clausius and Mossotti's relation. A single permittivity is a mean over directions, and the single index and the reflectance follow from the mean electronic permittivity. The principal indices are listed lowest first, and the birefringence is their spread.", "Tensors have x along a and y in the plane of a and b, and a Born tensor is that of the atom at its site's listed position, with a row for each direction of the field. An element's sites are numbered in the structure's order.", "The structure's stability wasn't tested in HSE06.", "The values leave out spin–orbit coupling.", "The remaining notes are on the crystal's structure and ground state.", "r²SCAN can choose the wrong magnetic order, or give one to a crystal that really has none."], "caution": "Some of these results are doubtful; see the notes after them.", "values": {"electronic_permittivity": 6.58, "refractive_index": 2.56, "principal_refractive_indices": [2.362, 2.475, 2.834], "birefringence": 0.472, "reflectance_below_the_gap": 0.193, "electronic_polarisability_Å3_per_formula_unit": 15.0, "electronic_permittivity_tensor": [[5.94, -0.44, 0.31], [-0.44, 6.19, -0.75], [0.31, -0.75, 7.6]], "born_charges_e": [{"site": "Ba", "mean": 3.54, "tensor": [[3.48, -0.03, 0.12], [-0.16, 3.46, 0.21], [-0.25, 0.34, 3.68]]}, {"site": "Ir", "mean": 4.7, "tensor": [[3.82, -0.64, 0.41], [-0.12, 4.44, -1.29], [0.02, -1.52, 5.83]]}, {"site": "O1", "mean": -1.32, "tensor": [[-1.86, -0.03, -0.79], [-0.08, -0.85, -0.15], [-0.55, 0, -1.24]]}, {"site": "O2", "mean": -1.38, "tensor": [[-0.96, 0.54, 0.12], [0.58, -1.56, -0.08], [0.33, -0.27, -1.61]]}, {"site": "O3", "mean": -1.99, "tensor": [[-1.8, -0.2, -0.77], [0.09, -1.51, 0.94], [-0.84, 1.08, -2.65]]}, {"site": "O4", "mean": -1.65, "tensor": [[-1.32, -0.47, 0.51], [-0.9, -1.97, 0.91], [0.76, 0.89, -1.66]]}, {"site": "O5", "mean": -1.91, "tensor": [[-1.36, 0.84, 0.39], [0.58, -2.0, -0.54], [0.53, -0.52, -2.36]]}]}, "structure": {"cell": {"a": 4.829, "b": 5.958, "c": 6.913, "alpha": 78.86, "beta": 83.51, "gamma": 89.91}, "sites": [["Ba", "2i", 0.1154, 0.2105, 0.1823], ["Ir", "2i", 0.4539, 0.6832, 0.3132], ["O", "2i", 0.1787, 0.7108, 0.1503], ["O", "2i", 0.2614, 0.8355, 0.4815], ["O", "2i", 0.2837, 0.396, 0.4865], ["O", "2i", 0.343, 0.0675, 0.8244], ["O", "2i", 0.3587, 0.5126, 0.8224]], "relaxed_in": "r²SCAN", "starting_structure": "a calculated one from the Alexandria database"}, "ground_state": {"method": "r²SCAN", "program": "dft", "energy_above_hull_meV_per_atom": 127, "magnetic_order": "antiferromagnetic"}, "notes_on_the_results": {"notes": ["Where the gap without exact exchange is narrow or closed, as it is here, HSE06's electronic permittivity can be far off.", "The remaining notes are on the crystal's structure and ground state.", "In r²SCAN, a gap as narrow as this crystal's is often half the real one, or less."]}, "run_times": {"this_property": ["HSE06 single point (28 atoms, 3×3×3 k-mesh, spin-polarised): 57 s on 16 vCPUs (AMD EPYC).", "HSE06 DFPT permittivity and Born charges with their ground state (28 atoms, 3×3×3 k-mesh, further k-points of its own for the field's response, spin-polarised): 18 min on 32 vCPUs (AMD EPYC).", "Together these used 9.8 vCPU-hours."]}}